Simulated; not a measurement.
{"formula": "Ti2CrGa", "space_group": "P4/mmm", "property": "magnetocrystalline anisotropy and orbital moments", "method": {"name": "r²SCAN with spin–orbit coupling, in the projected form, by second variation, summed by tetrahedra", "program": "dft", "known_error": "On 20 ferromagnetic metals in our tests, given their measured structures and orders, it had the measured easy direction for 16 and the anisotropy constant within a factor of two for 10, but another order can reverse its sign. r²SCAN has no unique form for spins that can tilt. On 60 random magnets with small cells, in the DFT code but with smearing, older PAW data and coarser k-meshes, the spin–orbit part in its multicollinear form, which we trust less, differed from the projected form's by a median of 21%, and had the other sign for 6. In the projected form, second variation came within 10% of self-consistent runs for 56 of the 58 of those that had both."}, "notes": ["The anisotropy is for 0 K, and includes the dipolar energy. We haven't tested the orbital moments against measurements.", "The remaining notes are on the crystal's structure and ground state.", "r²SCAN puts the magnetic metals Cr, Fe and Co too low in energy beside many of their compounds, so one that has been made can seem unstable, most of all where that element is among its competing phases.", "r²SCAN can give a metal moments that are too large, or that the real one lacks, and can choose the wrong order."], "values": {"anisotropy_constant_MJ_per_m3": 0.009, "anisotropy_energy_meV_per_magnetic_atom": 0.0033, "easy_axis": "c", "direction_is_clear_of_the_k_point_error": true, "orbital_moments_μB": {"spins along c": {"Ti": -0.005, "Cr": -0.005}, "spins along a": {"Ti": -0.005, "Cr": -0.005}}}, "structure": {"cell": {"a": 3.145, "c": 5.992}, "sites": [["Ti", "2g", 0, 0, 0.2323], ["Cr", "1c", 0.5, 0.5, 0], ["Ga", "1d", 0.5, 0.5, 0.5]], "relaxed_in": "r²SCAN", "starting_structure": "a calculated one from the Alexandria database"}, "ground_state": {"method": "r²SCAN", "program": "dft", "energy_above_hull_meV_per_atom": 66, "magnetic_order": "antiferromagnetic"}, "notes_on_the_results": {"notes": ["In the calculated order, spins are parallel out to 4.45 Å, and opposed in all of the Cr–Cr pairs at 5.99 Å and in none at 6.29 Å. The real crystal's pattern can be another.", "Spin–orbit coupling is added to the collinear state by second variation. In r²SCAN the spin moments within atomic spheres are Ti ±0.40, Cr ±1.12 μB. The magnetic atoms are taken to be those of Cr.", "The easy axis is c. Spins at right angles to it, along a, cost 0.0033 meV per magnetic atom more, so K = 0.0090 MJ/m³, to within about 0.0015 from the k-points and how they are summed.", "In meV per magnetic atom, the energy along a less that along c is made of +0.0052 from spin–orbit coupling in second variation with smearing, +0.0008 from removing the smearing and −0.0026 from the dipolar fields between the atoms (without a sample's shape). Half the change in each element's spin–orbit energy is Ti +0.0013, Cr +0.0036, Ga +0.0004. That splits what two elements cause together equally between them, and would add up to the first part if second order were exact.", "Orbital moments are means over a site's atoms, projected on orthogonalised (Löwdin) atomic orbitals, in second variation, and positive where parallel to the atom's spin.", "The dipolar part is summed over the spin density of the run without spin–orbit coupling. It leaves out each atom's field on itself, taking an atom to be all the points that lie nearest to it. With touching spheres as the atoms, it would be −0.0019 meV per magnetic atom, in place of −0.0026.", "In its projected form, r²SCAN sees the spin density only along the direction that is being tested, so a tilt of the spins away from that direction has no exchange field.", "The finest k-mesh has 3,456 points. The directions' energies are summed on it by tetrahedra, which have no smearing but converge more slowly with the k-mesh. The density, the spin and orbital moments and the elements' shares have a Gaussian smearing of 0.1 eV. The PAW data and the cutoff, of 528 eV, are the defaults of the DFT code."]}, "run_times": {"this_property": ["r²SCAN single point (8 atoms, 432 k-points, spin-polarised): 16 s on 4 vCPUs (Intel Xeon).", "NumPy and SciPy, dipolar sum over the spin density: 3 s on 4 vCPUs (Intel Xeon).", "r²SCAN single point with force-theorem magnetic anisotropy, continued from the converged state (8 atoms, 432 k-points, 3,456-point k-mesh for the non-self-consistent bands, spin-polarised): 3.2 min on 4 vCPUs (Intel Xeon).", "Together these used 14 vCPU-minutes."]}}